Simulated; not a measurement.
{"formula": "Ti2WO6", "space_group": "P-31m", "property": "relaxed structure and formation energy", "method": {"name": "r²SCAN", "program": "dft", "known_error": "On oxides and halides in our tests, it missed measured formation enthalpies by 0.07 eV per atom and volumes by 1% on average. Its competing phases and elements may have used any of our builds. Put on one zero, their energies agreed within 0.13 meV per atom in nine of ten, but about one magnetic run in fifty ended in another state."}, "notes": ["A learned potential took the relaxation's first steps, and DFT finished it. No distortion of lower symmetry was looked for, except any that an order of spins or orbitals brings, so the crystal may be unstable against one.", "The values with spin–orbit coupling rest on a further run, with no atom moved and the spins started along c. All the others leave it out.", "The hull is built from a list of measured and predicted phases of these elements, in the same method. Most of those were relaxed by a learned potential and then loosely by DFT, which in a few left the potential's cell as it was.", "In our tests the cohesive energies of 22 transition metals missed by 0.4 eV per atom on average, and a compound carries its elements' errors in proportion.", "The states at the Fermi level are averaged over about 0.1 eV.", "The formation energy is relative to ω-Ti (lower in r²SCAN than its usual form), bcc W and O₂ molecules.", "Our list of phases has no other structure of this formula, so none was compared.", "Without a U, r²SCAN can turn an insulating oxide or halide with moments into a metal.", "The magnetic orders were compared without spin–orbit coupling, which is strong on W, and can change which is lowest.", "r²SCAN can give a metal moments that are too large, or that the real one lacks, and can choose the wrong order."], "caution": "Some of these results are doubtful; see the notes after them.", "structure": {"cell": {"a": 4.975, "c": 4.392}, "sites": [["Ti", "2c", "1/3", "2/3", 0], ["W", "1b", 0, 0, 0.5], ["O", "6k", 0.3267, 0, 0.2444]], "relaxed_in": "r²SCAN", "before_relaxation": {"source": "a calculated one from the Alexandria database", "space_group": "P-31m", "cell": {"a": 5.041, "c": 4.546}, "sites": [["Ti", "2c", "1/3", "2/3", 0], ["W", "1b", 0, 0, 0.5], ["O", "6k", 0.3395, 0, 0.233]]}}, "values": {"formation_energy_eV_per_atom": -2.817, "energy_above_hull_meV_per_atom": 102, "cohesive_energy_eV_per_atom": 6.64, "band_gap_eV": 0.0, "states_at_fermi_level_per_eV_per_atom": 0.27, "unenhanced_sommerfeld_coefficient_mJ_per_K2_per_mol_of_atoms": 0.64, "density_g_per_cm3": 6.62, "volume_Å3_per_atom": 10.46, "magnetic_order": "ferromagnetic", "kind_of_order_is_decided_in_this_method": true, "net_moment_μB_per_formula_unit": 2.0, "formation_energy_with_spin_orbit_eV_per_atom": -2.812, "band_gap_with_spin_orbit_eV": 0.0, "states_at_fermi_level_with_spin_orbit_per_eV_per_atom": 0.29, "dimensions_of_bonding": 3, "is_polar": false, "nearest_neighbours_Å": {"W–O": 1.98, "Ti–O": 1.99}, "neighbours": {"Ti": "6 O at 1.99 Å [TiO₆ octahedron, angles 85 to 94°]", "W": "6 O at 1.98 Å [WO₆ octahedron]", "O": "1 W at 1.98 Å and 2 Ti at 1.99 Å"}, "shortest_distances_of_other_pairs_Å": {"Ti–Ti": 2.87, "Ti–W": 3.62}, "lowest_mixture_of_other_formulas": [{"formula": "TiO2", "space_group": "I4_1/amd", "share_of_atoms": 0.667, "formation_energy_eV_per_atom": -3.326, "structure_is_from": "the Materials Project"}, {"formula": "WO2", "space_group": "Pnma", "share_of_atoms": 0.333, "formation_energy_eV_per_atom": -2.102, "structure_is_from": "the Materials Project"}], "energy_above_that_mixture_meV_per_atom": 102}, "notes_on_the_results": {"notes": ["Through its 6 O, Ti shares edges with 3 Ti, and corners with 6 W. Through its 6 O, W shares corners with 12 Ti.", "The TiO₂ in the mixture lies 14 meV per atom below its usual form, which is in space group P4_2/mnm (COD 9001681).", "The Ti and W ions lie on a symmetry axis and, by a rough count from the net moment, may have their d level partly filled, and no run started from a Jahn–Teller distortion that alternates from ion to ion. So r²SCAN could have missed a gap that needs such a distortion, or an order of the orbitals or charges.", "It has no gap, as the valence and conduction bands overlap, by at least 0.38 eV.", "With spin–orbit coupling it has no gap, as the valence and conduction bands, of both spins together, overlap by at least 0.25 eV. Without it there is none, as they overlap by at least 0.38 eV. The two overlaps come from different k-points, so a change in them needn't all be the coupling's."]}, "run_times": {"relaxation_and_ground_state": ["The learned potential PET-MAD, first guess at the structure, which DFT may not use (9 atoms): 20 s on 4 vCPUs (Intel Xeon).", "r²SCAN single point, 2 runs (9 atoms, spin-polarised): 4 s (5×5×5 k-mesh) and 23 s (1,100 k-points) on 4 vCPUs (Intel Xeon 6975P-C).", "r²SCAN relaxation (9 atoms, 576 k-points, spin-polarised, 6 steps): 18 s on 4 vCPUs (Intel Xeon 6975P-C).", "r²SCAN single point, 6 runs (9 atoms, light settings): from 7 s (324 k-points) to 12 s (384 k-points, spin-polarised) on 4 vCPUs (AMD EPYC), summing to 60 s.", "r²SCAN single point, 8 runs (18 atoms, spin-polarised): from 7 s (196 k-points, light settings) to 19 s (448 k-points) on 16 vCPUs (AMD EPYC), summing to 91 s.", "r²SCAN relaxation (18 atoms, 224 k-points, spin-polarised, 5 steps): 36 s on 16 vCPUs (AMD EPYC).", "r²SCAN single point with band energies, 5 runs (9 atoms, 1,100 k-points, spin-polarised): from 25 s (bands at 12 k-points) to 65 s (bands at 284 k-points) on 4 vCPUs (Intel Xeon), summing to 3.3 min.", "r²SCAN single point with density of states (9 atoms, 252 k-points, 2,016-point k-mesh for the density of states, spin-polarised): 46 s on 4 vCPUs (AMD EPYC 7R43).", "r²SCAN+SOC single point with density of states (9 atoms, 252 k-points, 2,016-point k-mesh for the density of states): 31 s on 16 vCPUs (AMD EPYC).", "r²SCAN+SOC single point with band energies (9 atoms, 252 k-points, bands at 17 k-points): 76 s on 16 vCPUs (Intel Xeon Platinum 8375C).", "Together these used 87 vCPU-minutes."]}}